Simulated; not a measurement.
{"formula": "MgCo3Al2", "space_group": "P4/mmm", "property": "orbital make-up of the electronic states", "method": {"name": "r²SCAN, with Löwdin's projections of the states", "program": "our DFT code", "known_error": "In our tests on 61 crystals, our DFT code and VASP agreed within 0.05 eV on a centre and 1 point on a share nine times in ten, but another choice of orbitals often changes a share by 10 to 60% of itself, and typically moves a centre by 0.1 eV, or by 0.3 for an early metal's d and 0.7 for a metal's p."}, "notes": ["Our DFT code projects the states on free atoms' orbitals, made orthogonal by Löwdin's method, and our own script averages over energy, so counts and shares are approximate.", "A shell's centre is the mean energy of the middle 80% of its filled states, over all its element's atoms, and its marks are the means around their 10% and 90% points. Its count includes its share of the bonds, so a formally empty shell has one too.", "Energies are from the Fermi level, and states are counted down to −12 eV, or −17 for Al 3p. A shell may have gaps between its marks, so its centre is a mean and needn't be a level. Weight in a distant band can pull a mark far out, and the centre too.", "Densities of states are of both spins, and are converged to about 5%, except beside narrow peaks and in dips. Those at the Fermi level are averaged over about 0.1 eV, so beside a steep edge they take in its tail.", "The rest of the states lies in shells that aren't named, such as most elements' outer s, or in no orbital, as between the atoms. Most metals' empty p shells aren't projected on, so their neighbours' counts and shares take in part of that weight.", "The remaining notes are on the crystal's structure and ground state.", "r²SCAN puts the magnetic metals Cr, Fe and Co too low in energy beside many of their compounds, so one that has been made can seem unstable, most of all where that element is among its competing phases."], "caution": "The crystal's structure or ground state is in some doubt; see the notes after the results.", "structure": {"cell": {"a": 2.861, "c": 8.811}, "sites": [["Mg", "1a", 0, 0, 0], ["Co", "1d", 0.5, 0.5, 0.5], ["Co", "2h", 0.5, 0.5, 0.1859], ["Al", "2g", 0, 0, 0.3374]], "relaxed_in": "r²SCAN", "starting_structure": "a calculated one from the Alexandria database"}, "values": {"filled_shells": {"Co 3d": {"electrons_per_atom": 8.1, "centre_eV": -1.52, "lower_mark_eV": -3.3, "upper_mark_eV": -0.6}, "Al 3p": {"electrons_per_atom": 2.4, "centre_eV": -3.93, "lower_mark_eV": -7.6, "upper_mark_eV": -1.1}}, "states_at_the_fermi_level_per_eV_per_atom": 0.32, "mean_states_per_eV_per_atom_in_ranges_from_the_fermi_level": {"−1.5 to 0 eV": 1.7, "−0.3 to 0 eV": 0.41, "0 to 0.3 eV": 0.27, "0 to 1.5 eV": 0.43}, "shares_at_the_fermi_level_percent": {"Co 3d": 73, "Al 3p": 12, "the rest": 16}, "states_at_the_fermi_level_per_eV_per_atom_of_its_element": {"Co 3d": 0.46, "Al 3p": 0.11}}, "ground_state": {"method": "r²SCAN", "program": "our DFT code", "energy_above_hull_meV_per_atom": 111, "magnetic_order": "antiferromagnetic"}, "notes_on_the_results": {"notes": ["Within 1.5 eV of the Fermi level the density of states, per eV and atom and averaged over about 0.1 eV, is highest (2.58) at −0.75 eV. It stays above half of that from −1.78 to −0.43 eV, which reaches beyond those 1.5 eV. Within 1.5 eV of the Fermi level it is lowest (0.20) at +0.35 eV.", "The remaining notes are on the crystal's structure and ground state.", "DFT often gives a metal weak moments that the real one lacks, so this one's may not be real."]}, "run_times": {"this_property": ["Our DFT code, r²SCAN single point with density of states (12 atoms, 9×9×9 k-mesh, 17×17×17 k-mesh for the density of states, spin-polarised): 69 s on 16 vCPUs (AMD EPYC)."]}}